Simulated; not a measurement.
{"formula": "PdAuF4", "space_group": "C2/c", "property": "surface energy and work function", "of": {"face": "(0 1 0)", "terminations": ["2 F, with 2 Au at 0.98 Å beneath it as cut", "Pd, with 2 F at 0.13 Å beneath it as cut"]}, "method": {"name": "r²SCAN on a slab", "program": "dft", "known_error": "In our r²SCAN tests on four faces of Fe and Ni, work functions were 0.25 to 1.0 eV too low, and Fe's mean surface energy matched measurement; other magnets' are untested."}, "notes": ["The slab was started in the crystal's magnetic order, and no other was tried at the face.", "The surface stress is rough: in our test on one face of a metal, it went from 0.8 to 1.9 N/m with the mesh and the thickness.", "The moments are sizes, for each element's outermost atoms, however deep those lie. Each is within a sphere whose radius is about 0.4 of its atom's shortest bond, so a change in that bond at the face changes the value by that alone.", "The cut breaks 6.7 Pd–F (2.03 Å) bonds per nm², for the two new faces together.", "The slab's two sides differ, so its energy and stress are their means, and any pair of numbers is in the order of the terminations.", "The slab is bare and stoichiometric. A learned potential (PET-OMat) chose its cut and starting positions, from which r²SCAN relaxed it, with its middle held. A reconstruction may have been missed, and no other thickness was tried.", "The values leave out spin–orbit coupling.", "The remaining notes are on the crystal's structure and ground state.", "Without a U, r²SCAN can turn an insulating oxide or halide with moments into a metal.", "r²SCAN can give a metal moments that are too large, or that the real one lacks, and can choose the wrong order."], "values": {"mean_surface_energy_J_per_m2": 0.45, "work_function_eV": [8.21, 6.26], "mean_tensile_surface_stress_averaged_over_directions_N_per_m": -0.1, "outer_atoms_move_out_from_slab_middle_A": [{"F": 0.03}, {"Pd": {"least": -0.77, "greatest": 0.02}}], "moment_within_spheres_of_topmost_atoms_μB": [{"Pd": 0.65}, {"Pd": {"least": 0, "greatest": 0.92}}], "their_moment_within_spheres_in_the_crystal_μB": [{"Pd": 0.83}, {"Pd": 0.83}]}, "structure": {"cell": {"a": 7.008, "b": 12.857, "c": 5.419, "beta": 128.07}, "sites": [["Pd", "4e", 0, 0.3109, 0.25], ["Au", "4a", 0, 0, 0], ["F", "8f", 0.1842, 0.4237, 0.2124], ["F", "8f", 0.1992, 0.1993, 0.249]], "relaxed_in": "r²SCAN", "starting_structure": "a calculated one from the Alexandria database", "slab": {"atoms": 48, "thickness_A": 12.9, "surface_cell": {"a": 5.42, "b": 11.5, "gamma": 73.7}}}, "ground_state": {"method": "r²SCAN", "program": "dft", "energy_above_hull_meV_per_atom": 95, "magnetic_order": "antiferromagnetic"}, "notes_on_the_results": {"notes": ["Relaxing doubles the face's cell.", "Another cut of this face gives 0.35 J/m²."]}, "run_times": {"this_property": ["The learned potential PET-OMat, first guess at the structure, which DFT may not use (24 atoms): 14 s on 4 vCPUs (AMD EPYC).", "The learned potential PET-OMat, screening and relaxations of candidate slabs, 5 runs: from 2.2 min (at most 96 atoms, 1 face) to 11 min (at most 96 atoms, 12 faces) on 16 vCPUs, summing to 22 min.", "r²SCAN relaxation in a fixed cell, 6 runs (spin-polarised, cell with vacuum): from 5.2 min (48 atoms, 28 k-points, 9 steps) to 39 min (72 atoms, 21 k-points, 14 steps) on 16 vCPUs (Intel Xeon), summing to 87 min.", "r²SCAN single point, 9 runs (spin-polarised): from 2.9 min (24 atoms, 640 k-points) to 18 min (72 atoms, 40 k-points, cell with vacuum) on 16 vCPUs (Intel Xeon), summing to 73 min.", "Together these used 49 vCPU-hours.", "These runs were for 6 cuts of its faces together."]}}